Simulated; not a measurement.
{"formula": "K3Mo2O7Br", "space_group": "P6_3/mmc", "property": "orbital make-up of the electronic states", "method": {"name": "r²SCAN, with Löwdin's projections of the states", "program": "our DFT code", "known_error": "In our tests on 61 crystals, our DFT code and VASP agreed within 0.05 eV on a centre and 1 point on a share nine times in ten, but another choice of orbitals often changes a share by 10 to 60% of itself, and typically moves a centre by 0.1 eV, or by 0.3 for an early metal's d and 0.7 for a metal's p."}, "notes": ["Our DFT code projects the states on free atoms' orbitals, made orthogonal by Löwdin's method, and our own script averages over energy, so counts and shares are approximate.", "A shell's centre is the mean energy of the middle 80% of its filled states, over all its element's atoms, and its marks are the means around their 10% and 90% points. Its count includes its share of the bonds, so a formally empty shell has one too.", "What a shell has below the lowest energy that is counted, as in the 2s bands of N, O and F, is left out, so its count can be short.", "Energies are from the valence-band top, and states are counted down to −12 eV, or −17 for K 3p. A shell may have gaps between its marks, so its centre is a mean and needn't be a level. Weight in a distant band can pull a mark far out, and the centre too.", "The shares of the highest filled and the lowest empty state are means over any states that are degenerate with them. Those within 0.3 eV can differ, since a flatter band nearby can outweigh that state.", "The rest of the states lies in shells that aren't named, such as most elements' outer s, or in no orbital, as between the atoms. Most metals' empty p shells aren't projected on, so their neighbours' counts and shares take in part of that weight.", "These states are calculated without spin–orbit coupling, which would split Br 4p.", "The remaining notes are on the crystal's structure and ground state.", "In a wide-gap oxide of Ti, V, Nb, Ta, Mo or W, the gap in r²SCAN is typically 0 to 15% below the measured edge of absorption, by our tests."], "structure": {"cell": {"a": 5.997, "c": 15.626}, "sites": [["K", "2c", "1/3", "2/3", 0.25], ["K", "4f", "1/3", "2/3", 0.5409], ["Mo", "4e", 0, 0, 0.13], ["O", "2b", 0, 0, 0.25], ["O", "12k", 0.157, 0.314, 0.0917], ["Br", "2d", "1/3", "2/3", 0.75]], "relaxed_in": "r²SCAN", "starting_structure": "a calculated one from the Materials Project"}, "values": {"filled_shells": {"K 3p": {"electrons_per_atom": 6.0, "centre_eV": -11.47, "lower_mark_eV": -11.6, "upper_mark_eV": -11.3}, "Mo 4d": {"electrons_per_atom": 3.5, "centre_eV": -4.04, "lower_mark_eV": -5.2, "upper_mark_eV": -3.2}, "O 2p": {"electrons_per_atom": 4.8, "centre_eV": -2.42, "lower_mark_eV": -4.5, "upper_mark_eV": -1.1}, "Br 4p": {"electrons_per_atom": 5.7, "centre_eV": -0.18, "lower_mark_eV": -0.8, "upper_mark_eV": 0.0}}, "shares_within_0.3_eV_of_the_valence_band_top_percent": {"Br 4p": 88, "O 2p": 9, "the rest": 3}, "shares_within_0.3_eV_of_the_conduction_band_bottom_percent": {"Mo 4d": 57, "O 2p": 37, "the rest": 6}, "shares_of_the_highest_filled_state_percent": {"Br 4p": 87, "O 2p": 12, "the rest": 1}, "shares_of_the_lowest_empty_state_percent": {"Mo 4d": 56, "O 2p": 35, "Br 4p": 1, "the rest": 8}}, "ground_state": {"method": "r²SCAN", "program": "our DFT code", "energy_above_hull_meV_per_atom": 12, "magnetic_order": "none"}, "notes_on_the_results": {"notes": ["The highest energy at which K 3p holds most of the states is −11.23 eV, and the next band begins 5.25 eV above that."]}, "run_times": {"this_property": ["Our DFT code, r²SCAN single point with density of states (26 atoms, 75 k-points, 484-point k-mesh for the density of states): 25 s on 16 vCPUs (AMD EPYC)."]}}